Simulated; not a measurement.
{"formula": "BaPb2MnCl8", "space_group": "P2/m", "property": "altermagnetism and spin splitting", "method": {"name": "r²SCAN+U+rVV10 (U = 1.7 eV on Mn)", "program": "dft", "known_error": "Its classing of a given order agreed with a second analysis for all 137 antiferromagnets in our tests, so it is as sure as the calculated order and structure."}, "notes": ["The values leave out spin–orbit coupling.", "The remaining notes are on the crystal's structure and ground state.", "In our tests on five chlorides and bromides, the gap in r²SCAN with a U was up to 1.5 eV too narrow.", "With spin–orbit coupling a gap in r²SCAN+U+rVV10 is usually too narrow, so it needn't be nearer the real one than the gap without.", "r²SCAN+U+rVV10 can choose the wrong magnetic order, or give one to a crystal that really has none."], "values": {"is_altermagnet": false, "largest_spin_moment_within_a_sphere_μB": 4.51}, "structure": {"cell": {"a": 6.474, "b": 8.69, "c": 6.394, "beta": 90.32}, "sites": [["Ba", "1a", 0, 0, 0], ["Pb", "2l", 0.5, 0.2682, 0.5], ["Mn", "1b", 0, 0.5, 0], ["Cl", "2m", 0.2555, 0, 0.6069], ["Cl", "2n", 0.2249, 0.5, 0.6666], ["Cl", "4o", 0.2376, 0.2884, 0.1352]], "relaxed_in": "r²SCAN+U+rVV10 (U = 1.7 eV on Mn)", "starting_structure": "a calculated one from the Alexandria database"}, "ground_state": {"method": "r²SCAN+U+rVV10", "program": "dft", "energy_above_hull_meV_per_atom": 92, "magnetic_order": "antiferromagnetic"}, "notes_on_the_results": {"notes": ["In the calculated order, spins are parallel out to 6.39 Å, and opposed in all of the Mn–Mn pairs at 6.47 Å and in all at 8.69 Å. The real crystal's pattern can be another.", "It isn't an altermagnet, since a translation takes one spin's atoms to the other's, which makes the two spins' bands the same at every k-point. None of the orders that were searched is one."]}}